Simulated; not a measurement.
{"formula": "Ba3InAs3", "space_group": "Cmce", "property": "effective masses", "method": {"name": "r²SCAN+rVV10 without spin–orbit coupling or phonons, as the bare bands' conductivity masses, averaged over each edge's carriers at 300 K", "program": "The DFT code and BoltzTraP2 26.3.1", "known_error": "In our tests against HSE06 with spin–orbit coupling, r²SCAN's mean masses were 8% off for the electrons of 12 semiconductors and 13% off for the holes of nine, which were mostly too light."}, "notes": ["A carrier's mass is the harmonic mean over directions.", "The distance to the next band is the least at one k-point, among the states within 0.1 eV of the edge.", "Spin–orbit coupling on its heavy atoms can change the masses markedly."], "caution": "The crystal's structure or ground state is in some doubt; see the notes after the results.", "structure": {"cell": {"a": 20.324, "b": 6.994, "c": 13.479}, "sites": [["Ba", "8f", 0, 0.1748, 0.15], ["Ba", "16g", 0.1767, 0.1857, 0.8691], ["In", "8d", 0.4134, 0, 0], ["As", "8f", 0, 0.2141, 0.3968], ["As", "16g", 0.1602, 0.2085, 0.6225]], "relaxed_in": "r²SCAN+rVV10", "starting_structure": "a guess, made by putting other elements into another crystal's structure, and relaxing or resizing it with learned potentials"}, "values": {"electron_mass_mₑ": 0.59, "electron_masses_by_direction_mₑ": {"along c": 0.44, "along b": 0.71, "along a": 0.72}, "electron_density_of_states_mass_mₑ": 0.58, "effective_density_of_conduction_states_at_300_K_per_cm3": 1.1e+19, "conduction_bottom_at": "Γ", "distance_to_the_next_conduction_band_eV": 0.4, "hole_mass_mₑ": 0.84, "hole_masses_by_direction_mₑ": {"along c": 0.39, "along b": 1.3, "along a": 4.4}, "hole_density_of_states_mass_mₑ": 1.2, "effective_density_of_valence_states_at_300_K_per_cm3": 3.2e+19, "valence_top_at": "Γ", "distance_to_the_next_valence_band_eV": 0.0}, "ground_state": {"method": "r²SCAN+rVV10", "program": "dft", "energy_above_hull_meV_per_atom": 22, "magnetic_order": "none"}, "notes_on_the_results": {"notes": ["The remaining notes are on the crystal's structure and ground state.", "The crystal lies 22 meV per atom above another structure of this formula, a measured one (COD 8103915) in space group Pnma.", "At its size, the gap in r²SCAN+rVV10 is typically 20 to 40% too narrow, by our tests, and can be under half the real one."]}, "run_times": {"this_property": ["r²SCAN+rVV10 single point with band energies, 6 runs (28 atoms, 45 k-points): from 13 s (bands at 18 k-points) to 5.2 min (bands at 320 k-points) on 16 vCPUs, summing to 10 min.", "BoltzTraP2, band interpolation and Boltzmann transport (28 atoms, 11 bands, 406 irreducible k-points): 8 s on 4 vCPUs (Intel Xeon).", "Together these used 2.8 vCPU-hours."]}}